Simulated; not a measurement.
{"formula": "Zr3Ir2Zn", "space_group": "Pmma", "property": "optical response and colour of a metal", "method": {"name": "r²SCAN", "program": "dft", "known_error": "In our tests on 21 metals, its reflectance near 633 nm missed the measured one by 4 percentage points in the median, but by 19 to 28 in copper, TiN and AuAl₂, and in an earlier test by 38 in VN."}, "notes": ["The spectrum is that of independent particles, without local fields or spin–orbit coupling. The free electrons' damping isn't calculated, but taken as 0.1 eV. The transitions between bands are smeared by 0.1 eV, and their lifetimes, which would smooth peaks and dips, are left out.", "A reflectance is a flat surface's at normal incidence, and the colour is that of its mirror reflection in daylight. They and ε are means over polarisations. The film is free-standing and has that mean ε, and the sunlight is AM1.5G. The sphere is far smaller than the wavelength, and a value for a range is a mean over photon energy.", "The lowest plasmon is taken as the first energy at which ε₁ rises through zero with an ε₂ under 2, or under 5 if that zero is sharp. The strongest peak of energy loss can lie far higher. Over 8 eV ε₁ often grazes zero, so the plasmon can be many eV wide, and another zero could have counted. Its energy hasn't been tested against measurement."], "values": {"unscreened_plasma_energy_of_free_electrons_eV": 2.99, "least_unscreened_plasma_energy_over_polarisations_eV": 2.52, "polarisation_of_plasmon_and_onset": "along b", "lowest_plasmon_eV": 13.95, "interband_onset_eV": null, "reflectance_percent": {"450 nm": 50, "550 nm": 56, "633 nm": 58, "650 nm": 58}, "permittivity_at_633_nm": {"ε1": 1.7, "ε2": 27}, "interband_ε2": {"0.5 eV": 39, "0.75 eV": 32, "1 eV": 33, "1.25 eV": 35, "1.5 eV": 35, "2 eV": 26, "3 eV": 15, "5 eV": 13}, "colour_CIELAB": {"L*": 80, "a*": -1, "b*": 6, "C*": 6}, "sunlight_absorbed_by_an_opaque_piece_percent": 44, "daylight_through_a_10_nm_film_percent": 19, "width_of_hyperbolic_range_eV": 0.0, "absorption_of_a_small_sphere_in_water_um2_per_um3": {"400 to 700 nm": 13, "700 to 1350 nm": 3.4}, "mean_interband_ε2_from_800_to_2500_nm": 34}, "structure": {"cell": {"a": 14.106, "b": 3.093, "c": 4.967}, "sites": [["Zr", "2e", 0.25, 0, 0.2333], ["Zr", "4i", 0.0747, 0, 0.7838], ["Ir", "4j", 0.0915, 0.5, 0.321], ["Zn", "2f", 0.25, 0.5, 0.7136]], "relaxed_in": "r²SCAN", "starting_structure": "a calculated one, made by putting other elements into a structure from the Materials Project or the Crystallography Open Database and relaxing it with the learned potential PET-OMat"}, "ground_state": {"method": "r²SCAN", "program": "dft", "energy_above_hull_meV_per_atom": 66, "magnetic_order": "none"}, "notes_on_the_results": {"notes": ["The free electrons' plasma energy is 2.99 eV (2.5 along a, 3.6 along b and 2.8 along c). The plasmon is given for light polarised along b, where the crystal conducts best. That polarisation's ε₁ first rises through zero at 0.58 eV, but with an ε₂ of 39 that is too damped to count as a plasmon. The lowest zero that is sharp, or has little loss, is the plasmon at 13.95 eV.", "For light polarised along b, the ε₂ of the transitions between bands is already over 1 at 0.3 eV, the lowest energy that is looked at, so no onset is given. A clear window, in which it stays under 1 just above the plasmon, is looked for only where the plasmon lies under 5 eV.", "At 633 nm, by axis, ε is −0.88 + 28i along a, −1.7 + 28i along b and 7.7 + 25i along c. Depending on the polarisation, it reflects 60% along a, 60% along b and 53% along c, a contrast of 7 points.", "The absorption of a small sphere of it in water has no strong, clear peak between 0.5 and 5 eV, but rises to 40 μm² per μm³ by 5 eV. The sphere's plasmon needs ε₁ near −3.5 and a small ε₂.", "From 1.79 eV to 2.46 eV, ε₁ is negative for one polarisation and positive for another, and that is the widest of several such stretches. But to count as hyperbolic it has to be larger in size than ε₂ in both, and no such range is 0.05 eV wide. Within that stretch it comes nearest at 2.26 eV, where ε is −2.3 + 23i along a, 0.00 + 22i along b and 2.3 + 24i along c."]}, "run_times": {"this_property": ["r²SCAN single point with independent-particle optics (12 atoms, 280 k-points, 70-point k-mesh for the optics, 199 bands, k·p interpolation between the k-points): 2.6 min on 4 vCPUs (AMD EPYC)."]}}